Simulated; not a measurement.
{"formula": "La4CoBi", "space_group": "C2/m", "property": "Bader charges", "method": {"name": "r²SCAN, with Bader's analysis of the density", "program": "our DFT code", "known_error": "In our tests on over 100 crystals, our DFT code's and VASP's mean charges of an element differed by 0.01 e in the median, and by about 0.3 e at most, in perchlorates, where our DFT code's match a calculation with all the electrons."}, "notes": ["Sites are numbered by element in the order of the structure's list, and are given only where an element's atoms differ by 0.05 e or more.", "A Bader charge is not an oxidation state: in a salt it's usually smaller, and in an alloy it also counts how the atoms share the space.", "Our own script averages the atoms' charges, and gives any maximum of the density on a bond between two like atoms of a non-metal or metalloid to those atoms.", "Electrons between the atoms, as in an electride, count as an atom's unless the density has a maximum there.", "The values leave out spin–orbit coupling.", "The remaining notes are on the crystal's structure and ground state.", "r²SCAN puts the magnetic metals Cr, Fe and Co too low in energy beside many of their compounds, so one that has been made can seem unstable, most of all where that element is among its competing phases."], "values": {"mean_charges_e": {"La": 0.79, "Co": -1.45, "Bi": -1.72}, "charges_of_unlike_sites_e": {"La1": 0.71, "La2": 0.93, "La3": 0.77}, "mean_basin_volumes_Å3": {"La": 29.4, "Co": 21.6, "Bi": 46.3}}, "structure": {"cell": {"a": 17.087, "b": 7.124, "c": 6.379, "beta": 107.26}, "sites": [["La", "4g", 0, 0.2478, 0], ["La", "4i", 0.2992, 0, 0.8154], ["La", "8j", 0.1143, 0.2491, 0.5931], ["Co", "4i", 0.4655, 0, 0.656], ["Bi", "4i", 0.1941, 0, 0.2099]], "relaxed_in": "r²SCAN", "starting_structure": "a calculated one from the Alexandria database"}, "ground_state": {"method": "r²SCAN", "program": "our DFT code", "energy_above_hull_meV_per_atom": 88, "magnetic_order": "none"}, "run_times": {"this_property": ["Our DFT code, r²SCAN single point with Bader charges (12 atoms, 243 k-points): 28 s on 16 vCPUs (AMD EPYC)."]}}